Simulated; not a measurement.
{"formula": "Sr2CaTeO6", "space_group": "P2_1/c", "property": "surface energy and band edges", "of": {"face": "(1 0 -1)", "termination": "O, with O at 0.27 Å and O at 0.92 Å beneath it as cut"}, "method": {"name": "r²SCAN on a slab, with HSE06 for the band edges that are marked so", "program": "dft", "known_error": "In our tests on ten faces, ionisation energies were on average 0.4 eV off in HSE06 and 0.8 in r²SCAN, and up to 1.1 and 1.7 too low (MgO), and seven faces' affinities 0.3 and 0.4 eV off on average, and up to 0.9 and 1.2; the surface energy is untested."}, "notes": ["The band edges are the crystal's own, and leave out the face's states in the gap.", "The cut parts a slightly buckled plane of atoms, and a face that ends in the whole plane can have very different values.", "The cut breaks 12.5 Sr–O (2.53 to 2.79 Å), 4.2 Ca–O (2.30 Å) and 4.2 Te–O (1.93 Å) bonds per nm², besides 4.2 Sr–O (3.32 Å) contacts, for the two new faces together.", "The slab is bare and stoichiometric. A learned potential (PET-OMat) chose its cut and starting positions, from which r²SCAN relaxed it, with its middle held. A reconstruction may have been missed.", "The values leave out spin–orbit coupling.", "The remaining notes are on the crystal's structure and ground state.", "The gap in r²SCAN is typically 20 to 30% too narrow, by our tests."], "values": {"surface_energy_J_per_m2": 1.44, "ionisation_energy_eV": 6.55, "electron_affinity_eV": 2.22, "ionisation_energy_hse06_eV": 7.32, "electron_affinity_hse06_eV": 1.94, "gap_at_face_eV": 1.75, "filled_surface_states_above_valence_top_eV": 1.25, "empty_surface_states_below_conduction_bottom_eV": 1.33, "tensile_surface_stress_averaged_over_directions_N_per_m": 0.8, "outer_atoms_move_out_from_slab_middle_A": {"O": -0.32}}, "structure": {"cell": {"a": 5.795, "b": 5.858, "c": 10.037, "beta": 125.04}, "sites": [["Sr", "4e", 0.258, 0.0362, 0.7499], ["Ca", "2a", 0, 0, 0], ["Te", "2d", 0.5, 0, 0.5], ["O", "4e", 0.1958, 0.0226, 0.2723], ["O", "4e", 0.273, 0.6927, 0.0379], ["O", "4e", 0.3551, 0.2342, 0.0435]], "relaxed_in": "r²SCAN", "starting_structure": "a measured one from the Crystallography Open Database", "slab": {"atoms": 60, "thickness_A": 17.4, "surface_cell": {"a": 5.86, "b": 8.22, "gamma": 90.0}}}, "ground_state": {"method": "r²SCAN", "program": "dft", "energy_above_hull_meV_per_atom": 0, "magnetic_order": "none"}, "notes_on_the_results": {"notes": ["Another cut of this face gives 1.36 J/m²."]}, "run_times": {"this_property": ["The learned potential PET-OMat, first guess at the structure, which DFT may not use (20 atoms): 7 s on 4 vCPUs (Intel Xeon).", "The learned potential PET-OMat, screening and relaxations of candidate slabs, 3 runs (at most 128 atoms): from 2.3 min (1 face) to 13 min (14 faces) on 16 vCPUs (AMD EPYC), summing to 18 min.", "r²SCAN single point, 12 runs (cell with vacuum): from 16 s (40 atoms, 9 k-points) to 47 s (60 atoms, 16 k-points) on 16 vCPUs (AMD EPYC), summing to 6.6 min.", "r²SCAN single point, 7 runs: from 16 s (20 atoms, 60 k-points) to 46 s (40 atoms, 6 k-points, cell with vacuum) on 4 vCPUs (AMD EPYC), summing to 3.7 min.", "r²SCAN relaxation in a fixed cell, 10 runs (cell with vacuum): from 23 s (40 atoms, 6 k-points, 5 steps) to 52 s (60 atoms, 9 k-points, 7 steps) on 16 vCPUs (AMD EPYC), summing to 6.1 min.", "r²SCAN single point with band energies, 5 runs (60 atoms, cell with vacuum): from 80 s (12 k-points, bands at 22 k-points) to 2.6 min (16 k-points, bands at 38 k-points) on 16 vCPUs (AMD EPYC), summing to 9.3 min.", "r²SCAN single point with band energies, 2 runs (20 atoms, 24 k-points, bands at 1 k-point): 11 to 12 s each on 4 vCPUs (AMD EPYC).", "HSE06 single point with band energies (20 atoms, 24 k-points, bands at 3 k-points): 24 s on 16 vCPUs (AMD EPYC).", "HSE06 single point, 5 runs (40 atoms, cell with vacuum): from 12 min to 14 min (both of those: 6 k-points) on 16 vCPUs (AMD EPYC), summing to 62 min.", "Together these used 28 vCPU-hours.", "These runs were for 5 cuts of its faces together."]}}